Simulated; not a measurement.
{"formula": "Sr2ScOsO6", "space_group": "P2_1/c", "property": "magnetic ground state among collinear orders", "method": {"name": "r²SCAN", "program": "dft", "known_error": "On insulators without a U in our tests, it told rightly whether a magnet has a net moment or is an antiferromagnet in 124 of 135, missed measured ordered moments by 0.4 μB on average, and gave an order to 9 of 22 that really have none. Its competing phases and elements may have used any of our builds. Put on one zero, their energies agreed within 0.13 meV per atom in nine of ten, but about one magnetic run in fifty ended in another state."}, "notes": ["The moments are spins alone, and a site's is that within a sphere whose radius is about 0.4 of its atom's shortest bond. That holds only a third to three quarters of a 4d or 5d ion's spin.", "A label such as O1 counts that element's sites, in the structure's order.", "The values with spin–orbit coupling rest on a further run, with no atom moved and the spins started along c. All the others leave it out.", "The magnetic orders were compared without spin–orbit coupling, which is strong on Os, and can change which is lowest."], "caution": "Some of these results are doubtful; see the notes after them.", "structure": {"cell": {"a": 5.665, "b": 5.646, "c": 9.781, "beta": 125.31}, "sites": [["Sr", "4e", 0.253, 0.0157, 0.7504], ["Sc", "2a", 0, 0, 0], ["Os", "2d", 0.5, 0, 0.5], ["O", "4e", 0.2079, 0.0055, 0.2575], ["O", "4e", 0.2611, 0.7202, 0.0258], ["O", "4e", 0.3064, 0.2343, 0.0258]], "relaxed_in": "r²SCAN", "starting_structure": "a calculated one from the Open Quantum Materials Database"}, "values": {"magnetic_order": "antiferromagnetic", "kind_of_order_is_decided_in_this_method": true, "net_moment_μB_per_formula_unit": 0.0, "site_moments_μB": {"Os": [1.32, -1.32], "O1": [0.1, -0.1], "O2": [0.11, -0.11], "O3": [0.11, -0.11]}, "with_spin_orbit": {"sizes_of_spin_moments_μB": {"Os": 1.27}}, "without_it_on_the_same_k_points": {"sizes_of_spin_moments_μB": {"Os": 1.32}}, "list_of_orders": [{"order": "the ground state's order (spins opposed in 2/3 of the Os–Os pairs at 5.65 Å)", "energy_meV_per_magnetic_atom": -78}, {"order": "spins opposed in half of the Os–Os pairs at 5.65 Å", "energy_meV_per_magnetic_atom": -65}, {"order": "spins opposed in 1/3 of the Os–Os pairs at 5.65 Å", "energy_meV_per_magnetic_atom": -42}, {"order": "parallel spins", "energy_meV_per_magnetic_atom": 0}]}, "ground_state": {"method": "r²SCAN", "program": "dft", "energy_above_hull_meV_per_atom": 0}, "notes_on_the_results": {"notes": ["By their coarse meshes of k-points, the list's energies can be several meV off.", "With no atom moved, an order that alternates from cell to cell lies 3 meV per Os lower than the order that the search found.", "Spins are opposed in 2/3 of the Os–Os pairs at 5.65 Å and in none at 7.98 Å. The spins form alternating (001) layers, 4.0 Å apart.", "This is the lowest state found from nine collinear starts. The list's distances and energies, per Os, are from rougher runs with fewer k-points, on the structure relaxed from parallel spins. With the two compared states relaxed and with the full k-points, this state lies 80 meV per Os below parallel spins. The list leaves out further states, from −59 up.", "Without a U, the gap in r²SCAN of a compound with moments on an open d shell can be several times too narrow."]}}